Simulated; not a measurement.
{"material": "amorphous SiO₂/largely crystalline HfO₂ with an oxide layer of 75% Ga and 25% Ba", "family": "dipole layers between amorphous silica and largely crystalline hafnia", "design": {"dopant": "Ga", "codopant": "Ba", "share": 25}, "added_cations_1e14_per_cm2": {"Ba": 1.81, "Ga": 5.44}, "method": "Learned potentials made this structure. NEP89 quenched the two films, and PET-MAD relaxed them, and then, with every mass set to 25 u, melted the middle of the stack at 5000 K, held it at 3200 K for 4.5 ps, cooled it to 1400 K in 9 ps and then to 100 K, and relaxed it. r²SCAN at 500 eV (PAW, Γ point, dipole correction) then relaxed it for up to 12 steps, towards 0.12 eV/Å. Atoms tagged 0 stayed where the potentials put them, and those tagged 2 moved as one body. The undoped stacks' and crystalline oxides' values were calculated beforehand in the DFT code, with the same PAW files. A threshold shift is the vacuum step of a blank, which is the same stack with a layer of HfO₂, less this stack's.", "check_against_measurements": "This method missed its check: for six elements, differences between mean shifts were 0.32 V off, where 0.25 was allowed and predicting no change gives 0.44. That supports a large change's direction, and not its size. The other quantities are unchecked. No measured shift was compared for Ba. No measured shift was compared for Ga.", "limits": "There is no silicon channel, gate metal or fixed charge, and the layer was put at the interface by hand. The potentials have no explicit long-range electrostatics. PET-MAD's energies favour large dipoles more than r²SCAN's do, so it probably exaggerates differences between layers. The slab's free faces can set its gap. The melt's height is fixed by an assumed volume for each oxide, which the added thickness mostly repeats.", "note": "This is one small glass. Its step scatters from glass to glass by 0.6 to 1.2 V, depending on the layer, so only the mean of many is a prediction. A state's shares are as the DFT code divides it among the atoms, and another division would give other shares.", "zero_of_the_shifts": "The blank only adds HfO₂ to HfO₂, which should shift nothing, yet its vacuum step lies 0.26 ± 0.05 V from that of the stack with no layer, for an unknown cause. So the zero of these shifts is unsure by about that much, and those from the blank were mostly more negative than the measured ones.", "threshold_shift_of_all_cells_V": {"mean": -0.39, "standard_error": 0.079, "cells": 128, "mean_from_the_stack_with_no_layer": -0.126}, "r2SCAN": {"vacuum_step_hafnia_less_silica_eV": -1.714, "slab_gap_eV": 3.404, "highest_filled_state_shares": {"O": 0.95, "Si": 0.05, "Hf": 0.0, "Ga": 0.0, "Ba": 0.0}, "lowest_empty_state_shares": {"O": 0.42, "Si": 0.0, "Hf": 0.56, "Ga": 0.02, "Ba": 0.0}, "threshold_shift_V": -0.672, "largest_force_left_eV_per_angstrom": 0.064, "dopants": {"Ba": {"effective_coordination_number": 7.24, "oxygen_bond_angstrom": 2.767, "share_of_its_oxygens_on_Si": 0.6, "share_of_its_oxygens_on_Hf": 0.4}, "Ga": {"effective_coordination_number": 4.21, "oxygen_bond_angstrom": 1.883, "share_of_its_oxygens_on_Si": 0.21, "share_of_its_oxygens_on_Hf": 0.75}}, "Si_O_Si_bridges": 45, "oxygens_on_one_Si": 7, "O_O_bonds": 0}, "structure_from_the_learned_potentials": {"cell_angstrom": [10.5, 10.5, 29.0], "elements": "O Si Si Si O O O Si O O O Si Si O Si O Si Si Si O Si O O Si O O O Si Si O O O O O Si O O Si O O Si O O O O Si O O Si O O O O Si O Si O O O Si Si O O Si O O O O O O O O Hf O O Hf O O O O Hf O O Hf Hf O Hf O O O Hf O Hf O O O O O Hf O Hf O O O Hf O O Hf O O Hf Hf O O Hf O O O O Hf Hf O O O O Hf O Hf O O Hf O O O Hf O O O Hf O Hf O O Hf O O O Ga Ba Ga O O Ga Ga O O O O Ba Ga O Ga O", "tags": "1110001111100100011011100101100111000101100000110010101100000111001000012121221112122112221111122121211122121111212222112211112222121122222211211111111111111111111", "positions_angstrom": [[4.31, 3.104, 12.532], [4.495, 4.395, 11.57], [6.438, 7.322, 9.236], [1.159, 3.825, 6.083], [6.919, 7.622, 6.098], [6.469, 1.469, 6.32], [10.209, 4.225, 10.084], [9.926, 4.287, 11.736], [0.143, 1.389, 16.417], [7.958, 9.313, 10.862], [5.318, 8.236, 9.987], [8.874, 3.632, 6.408], [10.361, 4.846, 8.583], [4.385, 0.649, 13.741], [3.841, 4.795, 5.886], [1.033, 4.197, 7.669], [7.846, 0.888, 6.997], [7.812, 0.386, 10.237], [4.852, 9.82, 9.974], [4.77, 3.497, 5.487], [7.266, 5.87, 11.614], [9.533, 0.77, 10.07], [1.611, 9.599, 13.139], [8.081, 8.376, 6.982], [1.217, 0.791, 8.319], [9.199, 3.085, 12.52], [1.856, 8.238, 7.5], [4.817, 9.749, 12.977], [0.318, 0.089, 9.478], [8.982, 2.022, 6.701], [10.392, 9.069, 8.952], [6.036, 4.842, 11.898], [8.924, 8.719, 13.299], [8.79, 5.457, 11.925], [2.26, 1.358, 7.217], [3.602, 4.779, 7.486], [3.718, 9.927, 8.71], [8.834, 1.544, 12.836], [2.317, 4.683, 5.294], [7.728, 1.222, 11.691], [3.586, 2.087, 13.532], [7.567, 8.204, 8.542], [1.594, 2.268, 6.068], [10.159, 4.002, 5.456], [4.715, 6.122, 5.565], [6.066, 3.047, 6.371], [3.459, 5.582, 11.987], [6.02, 0.356, 10.082], [0.318, 7.854, 7.976], [0.245, 6.421, 8.749], [1.396, 10.469, 10.732], [8.157, 9.908, 6.441], [3.366, 2.683, 15.036], [4.162, 3.597, 8.428], [10.235, 0.745, 12.641], [7.634, 8.768, 12.356], [7.372, 3.883, 5.846], [3.384, 2.216, 8.029], [7.768, 0.681, 8.583], [3.17, 9.232, 7.334], [5.41, 7.195, 6.575], [4.191, 3.995, 10.002], [7.16, 6.149, 10.027], [1.244, 0.432, 12.307], [5.585, 6.609, 8.09], [2.811, 0.039, 6.44], [4.1, 9.834, 11.464], [9.612, 7.793, 6.855], [8.996, 4.578, 7.731], [4.389, 8.449, 6.643], [5.712, 3.369, 7.942], [6.416, 9.66, 12.99], [4.115, 0.032, 23.277], [7.712, 9.016, 16.583], [5.587, 0.033, 21.892], [3.17, 10.459, 19.497], [2.822, 8.789, 23.65], [8.108, 7.031, 21.698], [0.058, 9.178, 15.432], [6.958, 8.822, 19.892], [9.236, 0.035, 15.936], [8.111, 3.532, 21.699], [9.76, 10.259, 18.052], [4.115, 3.532, 23.28], [6.699, 5.285, 22.184], [4.169, 5.453, 19.456], [0.351, 5.358, 18.29], [5.582, 7.033, 21.89], [0.016, 1.782, 23.7], [0.016, 8.784, 23.703], [5.706, 1.828, 18.581], [6.943, 5.268, 20.035], [8.469, 3.501, 19.597], [6.974, 1.836, 20.137], [1.665, 5.21, 19.986], [2.862, 0.033, 21.692], [5.263, 8.781, 23.705], [1.784, 8.83, 20.156], [9.367, 3.532, 23.28], [9.237, 6.519, 17.511], [1.449, 5.287, 22.178], [1.686, 1.925, 19.518], [4.232, 8.577, 19.279], [2.074, 4.285, 17.557], [1.452, 1.784, 22.177], [0.331, 7.036, 21.887], [1.406, 7.222, 18.202], [6.702, 1.782, 22.185], [4.58, 0.211, 17.938], [9.453, 1.687, 19.721], [5.915, 9.059, 17.932], [8.217, 6.975, 19.546], [5.587, 3.533, 21.893], [9.522, 8.522, 19.726], [1.451, 8.785, 22.176], [0.336, 0.034, 21.887], [0.014, 5.284, 23.703], [5.26, 5.284, 23.706], [10.0, 3.541, 18.166], [2.987, 3.537, 19.415], [9.365, 7.033, 23.28], [8.113, 0.026, 21.7], [4.449, 3.334, 17.932], [1.044, 7.058, 13.079], [9.488, 5.377, 19.825], [8.407, 10.427, 19.582], [2.86, 3.535, 21.696], [9.37, 0.03, 23.279], [8.073, 5.285, 23.654], [8.076, 1.785, 23.655], [4.865, 6.96, 15.085], [2.82, 5.289, 23.649], [4.748, 8.325, 16.454], [4.188, 1.801, 19.93], [6.701, 8.783, 22.183], [2.856, 7.042, 21.694], [0.335, 3.535, 21.888], [2.824, 1.786, 23.649], [4.112, 7.035, 23.278], [5.264, 1.782, 23.706], [2.908, 7.087, 19.608], [6.693, 6.953, 18.025], [8.073, 8.782, 23.656], [5.73, 5.091, 18.261], [3.023, 5.601, 14.788], [1.857, 10.164, 18.072], [6.958, 7.276, 12.33], [0.537, 8.91, 18.63], [2.561, 10.295, 15.699], [7.912, 7.214, 16.399], [7.075, 0.342, 18.081], [4.762, 5.422, 16.514], [2.014, 5.526, 13.259], [0.229, 1.717, 18.233], [6.794, 6.622, 15.124], [4.229, 8.425, 13.719], [8.473, 1.118, 14.377], [0.856, 4.432, 12.435], [2.375, 7.836, 11.058], [0.171, 8.496, 13.723], [7.02, 3.488, 18.119], [3.306, 4.244, 16.11], [2.193, 1.642, 12.813]]}, "structure_after_r2SCAN": {"cell_angstrom": [10.5, 10.5, 29.0], "elements": "O Si Si Si O O O Si O O O Si Si O Si O Si Si Si O Si O O Si O O O Si Si O O O O O Si O O Si O O Si O O O O Si O O Si O O O O Si O Si O O O Si Si O O Si O O O O O O O O Hf O O Hf O O O O Hf O O Hf Hf O Hf O O O Hf O Hf O O O O O Hf O Hf O O O Hf O O Hf O O Hf Hf O O Hf O O O O Hf Hf O O O O Hf O Hf O O Hf O O O Hf O O O Hf O Hf O O Hf O O O Ga Ba Ga O O Ga Ga O O O O Ba Ga O Ga O", "tags": "1110001111100100011011100101100111000101100000110010101100000111001000012121221112122112221111122121211122121111212222112211112222121122222211211111111111111111111", "positions_angstrom": [[4.237, 3.08, 12.478], [4.449, 4.395, 11.555], [6.433, 7.323, 9.234], [1.159, 3.825, 6.083], [6.919, 7.622, 6.098], [6.469, 1.469, 6.32], [10.16, 4.224, 10.07], [9.824, 4.254, 11.702], [-0.123, 1.184, 16.093], [7.989, 9.342, 10.896], [5.319, 8.237, 10.002], [8.874, 3.632, 6.408], [10.361, 4.846, 8.583], [4.27, 0.616, 13.683], [3.841, 4.795, 5.886], [1.033, 4.197, 7.669], [7.846, 0.888, 6.997], [7.79, 0.391, 10.211], [4.846, 9.821, 9.937], [4.77, 3.497, 5.487], [7.224, 5.881, 11.615], [9.516, 0.795, 10.053], [1.43, 9.548, 13.08], [8.081, 8.376, 6.982], [1.217, 0.791, 8.319], [9.032, 3.11, 12.502], [1.856, 8.238, 7.5], [4.694, 9.745, 12.875], [0.286, 0.097, 9.449], [8.982, 2.022, 6.701], [10.392, 9.069, 8.952], [5.967, 4.885, 11.919], [8.766, 8.871, 13.456], [8.748, 5.47, 11.922], [2.26, 1.358, 7.217], [3.602, 4.779, 7.486], [3.718, 9.927, 8.71], [8.682, 1.569, 12.794], [2.317, 4.683, 5.294], [7.636, 1.273, 11.599], [3.472, 2.046, 13.429], [7.567, 8.204, 8.542], [1.594, 2.268, 6.068], [10.159, 4.002, 5.456], [4.715, 6.122, 5.565], [6.066, 3.047, 6.371], [3.393, 5.576, 11.952], [6.025, 0.325, 10.029], [0.318, 7.854, 7.976], [0.245, 6.421, 8.749], [1.322, 10.443, 10.715], [8.157, 9.908, 6.441], [3.165, 2.637, 14.904], [4.162, 3.597, 8.428], [10.109, 0.78, 12.656], [7.554, 8.821, 12.364], [7.372, 3.883, 5.846], [3.384, 2.216, 8.029], [7.768, 0.681, 8.583], [3.17, 9.232, 7.334], [5.41, 7.195, 6.575], [4.172, 3.998, 9.992], [7.124, 6.135, 10.027], [1.094, 0.402, 12.266], [5.585, 6.609, 8.09], [2.811, 0.039, 6.44], [4.027, 9.916, 11.367], [9.612, 7.793, 6.855], [8.996, 4.578, 7.731], [4.389, 8.449, 6.643], [5.712, 3.369, 7.942], [6.29, 9.673, 12.929], [3.727, -0.098, 22.933], [7.378, 8.868, 16.27], [5.2, -0.097, 21.548], [2.806, 10.317, 19.197], [2.435, 8.66, 23.305], [7.72, 6.902, 21.353], [-0.036, 8.914, 15.391], [6.584, 8.683, 19.57], [8.986, -0.238, 15.589], [7.723, 3.402, 21.354], [9.346, 10.102, 17.688], [3.728, 3.403, 22.935], [6.312, 5.156, 21.839], [3.796, 5.329, 19.163], [-0.031, 5.223, 17.968], [5.195, 6.904, 21.545], [-0.372, 1.652, 23.356], [-0.372, 8.654, 23.358], [5.325, 1.697, 18.254], [6.585, 5.145, 19.712], [8.105, 3.357, 19.254], [6.607, 1.697, 19.799], [1.281, 5.1, 19.666], [2.474, -0.096, 21.347], [4.875, 8.652, 23.361], [1.399, 8.677, 19.816], [8.98, 3.402, 22.936], [8.858, 6.374, 17.218], [1.061, 5.157, 21.834], [1.292, 1.842, 19.236], [3.851, 8.445, 18.956], [1.715, 4.185, 17.28], [1.065, 1.655, 21.832], [-0.056, 6.906, 21.543], [1.027, 7.088, 17.858], [6.315, 1.653, 21.841], [4.181, 0.08, 17.619], [9.086, 1.538, 19.358], [5.544, 8.926, 17.617], [7.861, 6.844, 19.221], [5.2, 3.404, 21.548], [9.155, 8.4, 19.39], [1.064, 8.655, 21.831], [-0.051, -0.096, 21.542], [-0.374, 5.154, 23.358], [4.873, 5.154, 23.361], [9.63, 3.4, 17.816], [2.61, 3.418, 19.124], [8.977, 6.904, 22.935], [7.726, -0.103, 21.355], [4.073, 3.228, 17.642], [0.822, 6.997, 12.779], [9.119, 5.23, 19.508], [8.022, 10.293, 19.236], [2.472, 3.405, 21.351], [8.982, -0.099, 22.934], [7.686, 5.156, 23.309], [7.688, 1.655, 23.31], [4.54, 6.841, 14.791], [2.432, 5.159, 23.304], [4.392, 8.209, 16.144], [3.823, 1.667, 19.614], [6.313, 8.653, 21.838], [2.468, 6.913, 21.349], [-0.053, 3.406, 21.543], [2.436, 1.656, 23.304], [3.724, 6.905, 22.934], [4.876, 1.653, 23.361], [2.521, 6.951, 19.272], [6.322, 6.83, 17.721], [7.686, 8.653, 23.311], [5.374, 4.959, 17.991], [2.702, 5.602, 14.649], [1.436, 10.108, 17.831], [6.973, 7.31, 12.297], [0.155, 8.77, 18.247], [2.307, 10.314, 15.531], [7.544, 7.061, 16.1], [6.672, 0.198, 17.767], [4.488, 5.325, 16.246], [1.831, 5.501, 13.072], [-0.12, 1.579, 17.89], [6.451, 6.468, 14.817], [4.057, 8.361, 13.433], [8.192, 1.103, 14.263], [0.757, 4.267, 12.411], [2.368, 7.882, 10.956], [0.056, 8.37, 13.646], [6.652, 3.351, 17.809], [3.015, 4.184, 15.919], [2.1, 1.581, 12.706]]}, "run_times": ["melt and quench of 2 cells with the learned potential PET-MAD, 64 runs (163 atoms): 2,168 to 7,586 s each on 4 vCPUs (AMD EPYC, Intel Xeon).", "r²SCAN relaxation, 128 runs (163 atoms): 116 to 710 s each on 16 vCPUs (AMD EPYC, Intel Xeon).", "HSE06 single point, 4 runs (163 atoms): 454 to 679 s each on 16 vCPUs (AMD EPYC)."]}